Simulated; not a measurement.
{"formula": "FePt6Zn", "space_group": "P4/mmm", "property": "band gap", "method": {"name": "HSE06, without phonons or spin–orbit coupling", "program": "dft", "known_error": "In our tests HSE06 closed several narrow gaps, of up to 0.3 eV, and an optical one of 0.75 eV. A zero can also be false where the real crystal has a lower symmetry."}, "notes": ["The remaining notes are on the crystal's structure and ground state.", "r²SCAN can give a metal moments that are too large, or that the real one lacks, and can choose the wrong order."], "structure": {"cell": {"a": 3.895, "c": 7.759}, "sites": [["Fe", "1a", 0, 0, 0], ["Pt", "1c", 0.5, 0.5, 0], ["Pt", "1d", 0.5, 0.5, 0.5], ["Pt", "4i", 0, 0.5, 0.2468], ["Zn", "1b", 0, 0, 0.5]], "relaxed_in": "r²SCAN", "starting_structure": "a calculated one from the Open Quantum Materials Database"}, "values": {"band_gap_eV": 0.0}, "ground_state": {"method": "r²SCAN", "program": "dft", "energy_above_hull_meV_per_atom": 0, "band_gap_eV": 0.0, "band_gap_with_spin_orbit_eV": 0.0, "magnetic_order": "ferromagnetic"}, "notes_on_the_results": {"notes": ["Neither spin has a gap at the Fermi level in HSE06."]}, "run_times": {"this_property": ["HSE06 single point with band energies (8 atoms, 128 k-points, bands at 6 k-points, spin-polarised): 44 s on 16 vCPUs (AMD EPYC).", "HSE06 single point (8 atoms, 128 k-points, spin-polarised): 28 s on 16 vCPUs (AMD EPYC).", "Together these used 19 vCPU-minutes."]}}